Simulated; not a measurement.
{"series": "Guests making the same hops into vacancies of amorphous W₂N, in which only the guest changes", "guest": "Ag", "host": "amorphous W₂N", "what": "One Ag atom on a site of W, hopping into a vacancy of that site's element beside it. A real glass needn't diffuse by vacancies, which can close up, above all when it's warm.", "method": "Plane-wave PAW DFT in our DFT code, in neutral cells at the host's own lattice, with a Gaussian smearing of 0.1 eV and no vibrational terms. r²SCAN relaxed the atoms to about 0.025 eV/Å, and ran climbing-image elastic bands to 0.06, at the one k-point (¼, ¼, ¼) and without the program's default test that a top has only one unstable direction. Its energies are single points with a search for lower electronic states, on a shifted 2×2×2 mesh, with a smooth cutoff centred on 510 eV, and are extrapolated to no smearing. PBEsol and RPBE have the same structures, scaled to the host's volume in that functional, with no relaxation or search of their own, so a very low barrier can come out negative. They start from r²SCAN's state, or for a foreign guest from V to Ni afresh, with a moment on it.", "search": "The learned potential PET-MAD-S 1.6 tried 24 random vacancies, each with up to three of its nearest like atoms. 23 stayed open at both ends of a hop with a barrier, and each took its easiest such hop. r²SCAN ran 12 of them for the host's own atom, and these are among those that it confirmed. So they aren't a fair sample of all its sites, and probably favour that atom over a guest. A guest starts from that atom's band. The potential also relaxed three bowed paths for it, and r²SCAN ran the lowest that went another way, if that was about as low. Other neighbours' hops, and the vacancy's way back round the guest, weren't tried.", "definitions": "The substitution energy is that of exchanging a host atom for the guest, with both elements as reservoirs. It and the binding count from any lower state to which the host relaxed once its atom was put back (host_settled_by_eV). A vacancy's formation energy is against its own element too. The binding is positive where the guest makes the vacancy cheaper to form. The barrier is the path's top over its start. The activation over the host's own atom is the guest's barrier, less that atom's on the same hop and less the binding. An element's reference is its crystal, relaxed in each functional: face-centred cubic Ag; body-centred cubic W. A rate is (kT/h) exp(−barrier/kT), with that prefactor assumed, for a guest that is already at the start. It ignores the hop back, and so is no rate of diffusion. Neighbours lie within 0.45 Å of the sum of the two covalent radii. Charges and volumes are Bader's, and are null where the program warned of unstable basins at or beside the guest, and for Be, whose charges proved erratic. Moments are Hirshfeld's, and in a host that is otherwise no magnet a small one on the cell alone may be an artefact. atoms_near lists those within 3.6 Å of the guest, by their x, y and z from it in Å. band is at the one k-point, and gives each image's distance of the guest from its start in Å, and its energy in eV. Of the other bands, an unfinished one was usually stopped as too high, so its top is no saddle, and one to no well ends under 0.05 eV below its top. band's_warnings are the program's own codes. estimated_change_at_a_relaxed_volume_eV comes from the pressures and the bulk modulus, and isn't included in any value.", "lab_check": "This sort of host hasn't been checked. In metallic glasses, changes between guests in the main method's mean activation over the host's own atom missed those in measured activation energies of diffusion by 105% of their size.", "known_errors": "Sites differ, and one guest's barriers in one host scatter by a median 60% of their mean. A missed path leaves a barrier too high. Twice as many bowed paths from another seed moved 48 barriers by a mean of 0.000 eV (0.0% of their mean size). Going from the one k-point to the mesh moved 1309 barriers of voids and vacancies by a mean of 0.05 eV (5% of their mean size), and a 3×3×3 mesh then moved 16 voids' barriers by a mean of 0.02 eV (1% of their mean size). VASP's r²SCAN, on the same structures, differed from 23 barriers by a mean of 0.005 eV (0.5% of their mean size). The test of a top's order left 13 voids' barriers unchanged, 12 of them in metallic glasses. Three more, in trial cells of nitrides, gave no comparison, as the repeat found a lower start. No larger cell was tried.", "the_host": {"cells": "3 periodic cells with no surface, chosen from four or five for a low energy and no strong Bragg peak, though so small a cell can be partly ordered or demixed. Learned potentials quenched them from the melt (PET-MAD-S 1.6 at about 300 K/ps), with springs to keep hot anions from pairing. The learned PET-MAD-S 1.6 annealed each briefly and kept whichever of 520 or more local disturbances, swaps of unlike atoms among them, lowered it, and r²SCAN relaxed it to about zero stress. Such a glass can still settle further, and a deposited film can be more porous, less pure or crystalline.", "atoms_in_a_cell": {"N": 36, "W": 72}, "in_r²SCAN_without_spin": {"density_g_cm3": 16.05, "one_cell's_rough_bulk_modulus_GPa": 280, "states_at_the_Fermi_level_per_eV_and_atom": 0.44, "mean_Bader_charges_e": {"N": -1.51, "W": 0.76}}}, "over_the_hops": {"on_W_sites": {"substitution_energy_eV": {"count": 4, "mean": {"r²SCAN": 1.41, "PBEsol": 1.31, "RPBE": 1.4}, "r²SCAN's_range": [1.02, 1.6], "r²SCAN's_standard_error": 0.13, "methods'_agreement_beyond_0.05_eV": {"on_each_member's_sign": {"agree": 4, "disagree": 0}, "on_each_pair's_order": {"agree": 3, "disagree": 2, "too_close_to_tell": 1}}}, "binding_to_the_vacancy_eV": {"count": 2, "mean": {"r²SCAN": 0.26, "PBEsol": 0.28, "RPBE": 0.29}, "r²SCAN's_range": [0.26, 0.27], "r²SCAN's_standard_error": 0.01, "methods'_agreement_beyond_0.05_eV": {"on_each_member's_sign": {"agree": 2, "disagree": 0}, "on_each_pair's_order": {"agree": 0, "disagree": 0, "too_close_to_tell": 1}}}, "barrier_eV": {"count": 2, "mean": {"r²SCAN": 0.53, "PBEsol": 0.57, "RPBE": 0.46}, "r²SCAN's_range": [0.52, 0.53], "r²SCAN's_standard_error": 0.0, "methods'_agreement_beyond_0.05_eV": {"on_each_member's_sign": {"agree": 2, "disagree": 0}, "on_each_pair's_order": {"agree": 0, "disagree": 0, "too_close_to_tell": 1}}}, "activation_over_the_host's_own_atom_eV": {"count": 1, "mean": {"r²SCAN": -1.52, "PBEsol": -1.33, "RPBE": -1.43}, "methods'_agreement_beyond_0.05_eV": {"on_each_member's_sign": {"agree": 1, "disagree": 0}}}}}, "hops": [{"hop": 1, "cell": 1, "between_sites_of": "W", "no_barrier": "From both sites the guest relaxed to within 1 Å of one place, so it makes no hop between them.", "no_binding": "The guest's places with and without the vacancy are 2.0 Å apart, so the difference between two sites would count as binding.", "doubts": ["At the start, the guest lies over 1 Å from its place in the hop of the host's own atom."], "substitution_energy_eV": {"r²SCAN": 1.56, "PBEsol": 1.36, "RPBE": 1.5}, "barrier_of_the_host's_own_atom_eV": {"r²SCAN": 1.27, "PBEsol": 1.15, "RPBE": 1.23}, "vacancy's_formation_energy_with_no_guest_eV": {"r²SCAN": 0.19, "PBEsol": 0.34, "RPBE": 0.08}, "in_r²SCAN": {"with_no_vacancy": {"distance_from_the_site_Å": 0.6, "neighbours": {"N": {"count": 1, "shortest_Å": 2.53, "mean_Å": 2.53}, "W": {"count": 10, "shortest_Å": 2.6, "mean_Å": 2.81}}, "charge_e": -0.5, "volume_Å³": 15.2, "moment_μB": 0.0}, "at_the_start": {"neighbours": {"N": {"count": 1, "shortest_Å": 2.35, "mean_Å": 2.35}, "W": {"count": 8, "shortest_Å": 2.74, "mean_Å": 2.88}}, "charge_e": -0.22, "volume_Å³": 18.2, "moment_μB": 0.0}}}, {"hop": 2, "cell": 1, "between_sites_of": "W", "barrier_eV": {"r²SCAN": 0.53, "PBEsol": 0.52, "RPBE": 0.47}, "end_over_start_eV": {"r²SCAN": 0.46, "PBEsol": 0.41, "RPBE": 0.41}, "substitution_energy_eV": {"r²SCAN": 1.6, "PBEsol": 1.4, "RPBE": 1.56}, "binding_to_the_vacancy_eV": {"r²SCAN": 0.26, "RPBE": 0.28}, "activation_over_the_host's_own_atom_eV": {"r²SCAN": -1.52, "PBEsol": -1.33, "RPBE": -1.43}, "barrier_of_the_host's_own_atom_eV": {"r²SCAN": 1.78, "PBEsol": 1.6, "RPBE": 1.62}, "vacancy's_formation_energy_with_no_guest_eV": {"r²SCAN": 1.09, "PBEsol": 1.42, "RPBE": 1.06}, "log10_of_the_hop's_rate_per_s": {"100 °C": {"r²SCAN": 5.8, "PBEsol": 5.9, "RPBE": 6.6, "spread": 0.8}, "400 °C": {"r²SCAN": 9.2, "PBEsol": 9.3, "RPBE": 9.7, "spread": 0.5}}, "in_r²SCAN": {"with_no_vacancy": {"distance_from_the_site_Å": 0.2, "neighbours": {"W": {"count": 12, "shortest_Å": 2.64, "mean_Å": 2.92}}, "charge_e": -0.58, "volume_Å³": 16.5, "moment_μB": 0.0}, "at_the_start": {"neighbours": {"W": {"count": 11, "shortest_Å": 2.6, "mean_Å": 2.97}}, "charge_e": -0.46, "volume_Å³": 18.1, "moment_μB": 0.0, "atoms_near": "W -1.56 1.55 1.38; W 2.25 -1.14 -0.90; W 0.98 1.27 -2.27; W -1.99 -1.44 1.40; W -0.16 -2.75 -0.79; W 0.88 -2.32 1.66; W -0.60 -0.78 -2.86; W 2.54 0.35 1.75; W -0.28 -0.19 3.13; W 0.33 3.19 -0.11; N 2.13 2.50 -0.85; W 0.82 2.30 2.41; W -2.81 -1.90 -1.15"}, "at_the_top": {"neighbours": {"W": {"count": 11, "shortest_Å": 2.57, "mean_Å": 3.04}}, "charge_e": -0.34, "volume_Å³": 18.1, "moment_μB": 0.0, "atoms_near": "W -0.31 1.23 2.24; W 0.53 -1.20 -2.29; W 2.12 0.92 -1.48; W -0.80 -1.74 2.15; W -1.72 -2.30 -0.38; W -2.77 0.36 1.34; N -1.48 2.42 -1.33; N -3.11 -0.14 -0.64; W 0.93 -3.07 -0.04; W 1.46 2.86 0.68; W -2.24 -0.64 -2.33; W 3.12 -1.36 -0.17; W -1.56 3.01 0.61; N -2.73 -1.77 1.38"}, "moving_most_across_the_top": "the guest", "at_the_end": {"neighbours": {"W": {"count": 10, "shortest_Å": 2.59, "mean_Å": 2.96}}, "charge_e": -0.31, "volume_Å³": 17.5, "moment_μB": 0.0}, "jump_Å": 1.84, "neighbours_left_behind": 6, "other_atoms_that_moved_over_1_Å": [], "band": [[0.0, 0.0], [0.3, 0.04], [0.7, 0.18], [1.0, 0.37], [1.4, 0.49], [1.6, 0.46], [1.8, 0.42]], "moved_with_spin": false, "rise_in_the_cell's_pressure_from_start_to_top_GPa": 0.0, "estimated_change_at_a_relaxed_volume_eV": {"barrier": 0.0}}}, {"hop": 3, "cell": 2, "between_sites_of": "W", "no_barrier": "From both sites the guest relaxed to within 1 Å of one place, so it makes no hop between them.", "substitution_energy_eV": {"r²SCAN": 1.47, "PBEsol": 1.53, "RPBE": 1.47}, "binding_to_the_vacancy_eV": {"r²SCAN": 0.27, "PBEsol": 0.32, "RPBE": 0.29}, "barrier_of_the_host's_own_atom_eV": {"r²SCAN": 2.74, "PBEsol": 2.79, "RPBE": 2.66}, "vacancy's_formation_energy_with_no_guest_eV": {"PBEsol": 0.62, "RPBE": 0.01}, "in_r²SCAN": {"with_no_vacancy": {"distance_from_the_site_Å": 0.2, "neighbours": {"N": {"count": 1, "shortest_Å": 2.31, "mean_Å": 2.31}, "W": {"count": 12, "shortest_Å": 2.74, "mean_Å": 3.0}}, "charge_e": -0.26, "volume_Å³": 16.4, "moment_μB": 0.0}, "at_the_start": {"neighbours": {"N": {"count": 1, "shortest_Å": 2.27, "mean_Å": 2.27}, "W": {"count": 10, "shortest_Å": 2.72, "mean_Å": 2.98}}, "charge_e": -0.22, "volume_Å³": 17.5, "moment_μB": 0.0, "atoms_near": "N -0.66 0.57 -2.10; N -0.05 -1.40 2.27; W 1.71 -1.62 1.35; W -0.10 2.63 1.14; W 0.00 -1.19 -2.64; W 2.31 1.23 1.25; W -1.37 2.21 -1.29; W -2.47 0.63 1.41; W 0.30 0.52 2.86; W 2.65 -0.64 -1.11; W -1.87 -1.96 1.85; N 2.12 -2.56 -0.42; W 1.55 2.90 -1.10; N -3.00 1.88 -0.14"}}}, {"hop": 4, "cell": 3, "between_sites_of": "W", "no_binding": "The guest's places with and without the vacancy are 1.3 Å apart, so the difference between two sites might count as binding.", "doubts": ["Some of these results are doubtful; see the notes after them."], "barrier_eV": {"r²SCAN": 0.52, "PBEsol": 0.63, "RPBE": 0.44}, "end_over_start_eV": {"r²SCAN": 0.51, "PBEsol": 0.62, "RPBE": 0.5}, "substitution_energy_eV": {"r²SCAN": 1.02, "PBEsol": 0.95, "RPBE": 1.06}, "barrier_of_the_host's_own_atom_eV": {"r²SCAN": 0.93, "PBEsol": 0.78, "RPBE": 0.89}, "vacancy's_formation_energy_with_no_guest_eV": {"PBEsol": 1.9, "RPBE": 1.42}, "log10_of_the_hop's_rate_per_s": {"100 °C": {"r²SCAN": 5.8, "PBEsol": 4.3, "RPBE": 6.9, "spread": 2.6}, "400 °C": {"r²SCAN": 9.2, "PBEsol": 8.4, "RPBE": 9.8, "spread": 1.4}}, "in_r²SCAN": {"with_no_vacancy": {"distance_from_the_site_Å": 0.2, "neighbours": {"W": {"count": 12, "shortest_Å": 2.67, "mean_Å": 2.94}}, "charge_e": -0.54, "volume_Å³": 17.0, "moment_μB": 0.0}, "at_the_start": {"neighbours": {"W": {"count": 8, "shortest_Å": 2.69, "mean_Å": 2.81}}, "charge_e": -0.6, "volume_Å³": 19.0, "moment_μB": 0.0}, "at_the_top": {"neighbours": {"N": {"count": 1, "shortest_Å": 2.56, "mean_Å": 2.56}, "W": {"count": 7, "shortest_Å": 2.71, "mean_Å": 2.88}}, "volume_Å³": 18.3, "moment_μB": 0.0}, "moving_most_across_the_top": "the guest", "at_the_end": {"neighbours": {"N": {"count": 1, "shortest_Å": 2.3, "mean_Å": 2.3}, "W": {"count": 8, "shortest_Å": 2.7, "mean_Å": 2.96}}, "charge_e": -0.17, "volume_Å³": 17.8, "moment_μB": 0.0}, "jump_Å": 1.09, "neighbours_left_behind": 2, "other_atoms_that_moved_over_1_Å": [], "band": [[0.0, 0.0], [0.2, 0.08], [0.4, 0.2], [0.5, 0.09], [0.4, 0.28], [0.4, 0.28], [0.5, 0.21], [0.5, 0.31], [0.4, 0.17], [0.8, 0.47], [1.1, 0.45]], "moved_with_spin": false, "rise_in_the_cell's_pressure_from_start_to_top_GPa": 0.55, "estimated_change_at_a_relaxed_volume_eV": {"barrier": 0.01}}, "notes_on_the_results": {"doubts": ["The end lies under 0.05 eV below the top, on the band or in the single points, so the guest may fall straight back."]}}], "run_times": ["r²SCAN relaxations and elastic bands in our DFT code, for a hop into a vacancy, 8 runs (107 atoms): 18 to 108 s each on one H200.", "searches for lower electronic states, and single points in r²SCAN, PBEsol and RPBE, in our DFT code, 15 runs (107 to 108 atoms): 31 to 92 s each on one H200.", "a search for paths on the learned potential PET-MAD-S 1.6, 4 runs (107 atoms): 120 to 866 s each on 4 vCPUs (AMD EPYC).", "r²SCAN relaxations in our DFT code, of a guest on the host's site, 4 runs (108 atoms): 187 to 269 s each on 8 vCPUs (AMD EPYC).", "r²SCAN relaxation of an element's crystal in our DFT code, 2 runs (1 atoms): 8 to 9 s each on 8 vCPUs (AMD EPYC).", "PBEsol relaxation of an element's crystal in our DFT code, 2 runs (1 atoms): 6 to 7 s each on 8 vCPUs (AMD EPYC).", "RPBE relaxation of an element's crystal in our DFT code, 2 runs (1 atoms): 7 to 8 s each on 8 vCPUs (AMD EPYC)."]}